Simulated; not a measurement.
{"material": "P6₃/mmc C(0001) on P-6m2 WN(0001)", "family": "joints between two conductors", "design": {"substrate": "WN", "film": "C P6_3/mmc", "fit": 1}, "method": "One abrupt interface between two stoichiometric slabs in vacuum, at 0 K, with the film strained to the substrate. Indices are on the axes of each space group's standard setting. Each crystal was relaxed beforehand in r²SCAN+rVV10 in VASP. The learned potential PET-MAD ranked its faces and endings, and with D3 chose the arrangement, and but for magnetic metals and some other magnets set the film's thinning and inner displacements and each slab's far face, which DFT holds as they are. r²SCAN+rVV10 in our DFT code (PAW, 480 eV, dipole correction) relaxed up to 6 Å on each side of the interface, and the same atoms of each slab alone, for up to three pairs of endings. The values are those of the pair with the highest work of separation less the cost of its two cuts, which is the potential's less what the bare slabs gain in DFT.", "check_against_measurements": {"summary": "The works were compared with published values for 30 pairs. The 6 pairs of solid elements, whose values rest on estimated surface energies, were 0.27 J/m² off (root mean square), but the 24 of a metal on a carbide, nitride or boride, mostly measured as liquid drops and then raised by 28% (the median by which the solid metals' calculated surface energies exceed their liquids' measured surface tensions), were 1.3 J/m² too high on average, and their differences hardly beat predicting none (1.15 against 1.26 J/m²). The work functions of 41 faces, nearly all of elements, were 0.31 eV off, and 0.11 eV too low on average. Works between other compounds, and the distance, are unchecked. About a fifth of the library was added after this comparison: most of its magnets, ordered alloys and semimetals, every crystal of over 24 atoms, and those with Pr, Nd or a noble gas.", "properties": {"work of separation": {"bar": "missed, with an error in a change of 1.18 J/m², against a bar of 0.45 and 1.44 for predicting no change", "least_change_taken_as_resolved": "1.45 J/m²"}, "contact potential": {"bar": "missed, with an error in a change of 0.41 eV, against a bar of 0.30 and 0.82 for predicting no change", "least_change_taken_as_resolved": "0.45 eV"}}}, "warnings": ["Nothing tests how far the two crystals would react in time, or whether this interface could be grown. Other faces, endings or oxygen contents can give very different values."], "caution": "Some of these results are doubtful; see the notes after them.", "substrate": {"formula": "WN", "space_group": "P-6m2", "lattice_lengths_A": [2.845, 2.845, 2.888], "face": "(0001)", "cells_in_the_ending": 1, "outer_planes_before_relaxing": "N, W at 1.4 Å, N at 2.9 Å", "on_the_relaxed_bare_face": "each element's outermost atom lies at a depth of 0.0 Å for N and 1.1 Å for W", "bare_work_function_eV": 7.14}, "film": {"formula": "C", "space_group": "P6_3/mmc", "lattice_lengths_A": [2.456, 2.456, 6.64], "face": "(0001)", "cells_in_the_ending": 1, "outer_planes_before_relaxing": "C₂, C₂ at 3.3 Å", "note": "The lattice lengths are the unstrained crystal's, and the bare levels the strained film's.", "bare_work_function_eV": 4.33}, "fit": "4 cells of C(0001) on 3 of WN(0001), with [2-1-10] along [1-100], in 21.0 Å² and 56 atoms; the film is strained by +0.3% and +0.3% in the plane and +0.2% along its normal", "values": {"work_of_separation_J_per_m2": 0.62, "shortest_distance_across_A": 3.08, "contact_potential_eV": -2.81}, "standard_errors": {"contact_potential_eV": 0.07}, "definitions": {"work_of_separation_J_per_m2": "The energy to part the interface into two relaxed slabs, with the film still strained.", "shortest_distance_across_A": "The shortest distance between an atom of the substrate and one of the film.", "contact_potential_eV": "The film's work function less the substrate's, on the bare faces that join.", "standard_errors": "Rough allowances for tied endings, a field in a slab, charge in r²SCAN's bands or a semimetal's gap on the k-mesh. They aren't statistical, and leave out the method's own error."}, "search": ["the learned potential PET-MAD, with D3's dispersion, relaxed 32 placings of 2 pairs of endings, and has a work of separation of 0.73 J/m² for this one", "WN ends, before relaxing and in one cell of its face, in N, W at 1.4 Å, N at 2.9 Å", "C ends, before relaxing and in one cell of its face, in C₂, C₂ at 3.3 Å"], "other_endings": ["in the same DFT with WN ending in W, N at 1.4 Å, W at 2.9 Å, which ranks 0.19 J/m² behind: contact potential −0.95 eV and work of separation 0.39 J/m², with a bare work function of 5.28 eV for WN and C–W nearest across (its joined cell's furthest atom, of C, moved 0.30 Å)"], "bonding": "shortest distance across 3.08 Å (C–N, the film's atom first); contacts within 1.17 times their covalent radii and 0.7 Å of both atoms' shortest: none", "structure": {"cell_A": [[0.0, 4.927, 0.0], [-4.267, -2.464, 0.0], [0.0, 0.0, 38.4]], "symbols": "W N W N W N W N W N W N W N W N W N W N W N W N C C C C C C C C C C C C C C C C C C C C C C C C C C C C C C C C", "substrate_atoms": 24, "positions_from_the_learned_potential_A": [[-2.84, 0.01, 7.65], [-2.84, 1.65, 9.07], [-2.84, 0.0, 10.45], [-2.84, 1.64, 11.9], [-2.84, 0.0, 13.33], [-2.85, 1.64, 14.7], [-2.84, 0.01, 16.23], [-2.84, 1.65, 17.37], [-4.26, -2.46, 7.65], [-4.26, -0.82, 9.07], [-4.26, 2.47, 10.45], [-4.26, -0.82, 11.9], [-4.27, -2.46, 13.33], [-0.0, 1.64, 14.7], [-4.26, -2.46, 16.23], [-4.26, -0.81, 17.37], [-1.42, 2.47, 7.65], [-1.41, -0.82, 9.07], [-1.41, 2.47, 10.45], [-1.42, 4.11, 11.9], [-1.42, 2.47, 13.33], [-1.42, -0.82, 14.7], [-1.42, 2.47, 16.23], [-1.42, -0.81, 17.37], [-2.05, -0.39, 30.75], [-1.34, 0.84, 30.75], [-2.04, -0.37, 27.25], [-0.62, 4.55, 27.25], [-2.07, -0.39, 23.78], [-1.36, 0.85, 23.78], [-2.12, -0.39, 20.29], [-0.7, -0.39, 20.29], [-2.05, 2.07, 30.75], [-1.34, 3.3, 30.75], [-2.04, 2.09, 27.25], [-0.62, 2.09, 27.25], [-2.07, 2.08, 23.78], [-1.36, 3.31, 23.78], [-2.12, 2.08, 20.29], [-0.7, 2.08, 20.29], [-4.18, -1.63, 30.75], [-3.47, -0.39, 30.75], [-4.18, -1.61, 27.25], [-2.76, 3.32, 27.25], [-4.21, -1.62, 23.78], [-3.5, -0.39, 23.78], [-4.26, -1.62, 20.3], [-2.83, -1.62, 20.29], [-4.18, 0.84, 30.75], [-3.47, 2.07, 30.75], [-4.18, 0.86, 27.25], [-2.76, 0.86, 27.25], [-4.21, 0.85, 23.78], [-3.5, 2.08, 23.78], [-4.26, 0.85, 20.29], [-2.83, 0.85, 20.29]], "relaxed_positions_A": [[-2.84, 0.01, 7.65], [-2.84, 1.65, 9.07], [-2.84, 0.0, 10.45], [-2.84, 1.64, 11.9], [-2.84, 0.0, 13.33], [-2.85, 1.65, 14.72], [-2.85, 0.0, 16.22], [-2.85, 1.65, 17.36], [-4.26, -2.46, 7.65], [-4.26, -0.82, 9.07], [-4.26, 2.47, 10.45], [-4.26, -0.82, 11.9], [-4.26, -2.46, 13.33], [-0.0, 1.65, 14.72], [-4.27, -2.46, 16.22], [-4.27, -0.81, 17.36], [-1.42, 2.47, 7.65], [-1.41, -0.82, 9.07], [-1.41, 2.47, 10.45], [-1.42, 4.11, 11.9], [-1.42, 2.46, 13.33], [-1.42, -0.82, 14.72], [-1.42, 2.47, 16.22], [-1.43, -0.81, 17.36], [-2.06, -0.38, 30.59], [-1.35, 0.85, 30.59], [-2.05, -0.36, 27.09], [-0.63, 4.56, 27.09], [-2.08, -0.4, 23.73], [-1.37, 0.83, 23.73], [-2.11, -0.37, 20.34], [-0.69, -0.38, 20.34], [-2.06, 2.08, 30.59], [-1.35, 3.31, 30.59], [-2.05, 2.1, 27.09], [-0.63, 2.1, 27.09], [-2.08, 2.07, 23.73], [-1.37, 3.3, 23.73], [-2.11, 2.09, 20.34], [-0.69, 2.09, 20.34], [-4.19, -1.62, 30.59], [-3.48, -0.38, 30.59], [-4.18, -1.6, 27.09], [-2.76, 3.33, 27.09], [-4.22, -1.63, 23.73], [-3.51, -0.4, 23.73], [-4.25, -1.61, 20.34], [-2.82, -1.61, 20.34], [-4.19, 0.85, 30.59], [-3.48, 2.08, 30.59], [-4.18, 0.87, 27.09], [-2.76, 0.87, 27.09], [-4.22, 0.84, 23.73], [-3.51, 2.07, 23.73], [-4.25, 0.86, 20.34], [-2.82, 0.85, 20.34]], "largest_force_eV_per_A": 0.023}, "notes_on_the_results": {"warnings": ["C has few states at its Fermi level, which its faces, strain or doping can therefore move, and it's calculated without spin–orbit coupling. On this k-mesh its slab shows a gap of 0.14 eV, within which that level is unsure, and the standard errors allow half of it."]}, "run_times": ["structure search with the learned potential PET-MAD and D3 (56 atoms): 137 s on 16 vCPUs (AMD EPYC).", "r²SCAN+rVV10 relaxation of a slab in our DFT code, 5 runs (24 to 56 atoms): 34 to 107 s each on 16 vCPUs (AMD EPYC, Intel Xeon).", "r²SCAN+rVV10 single point of a slab in our DFT code, 5 runs (24 to 56 atoms): 74 to 313 s each on 16 vCPUs (Intel Xeon)."]}